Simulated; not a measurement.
{"formula": "YBiO3", "space_group": "R3c", "property": "Seebeck coefficient against doping and temperature", "of": {"carriers": "holes"}, "method": {"name": "Boltzmann equation at a constant relaxation time, on r²SCAN's bands with spin–orbit coupling", "program": "The DFT code and BoltzTraP2 26.3.1"}, "notes": ["BoltzTraP2 interpolated the bands from 193 k-points that symmetry leaves distinct, and misses further points near the edges by about 2 meV.", "Each mass is that of one parabolic band with as many holes and the same conductivity or Seebeck coefficient.", "The values without an axis are for grains of all orientations side by side.", "While one sign of carrier conducts, the coefficient depends on how the relaxation time changes with energy, and not on its length. The second set of values has scattering in proportion to the density of states, which in doped crystals missed measurements by more, nearly always falling short, and sometimes had the wrong sign.", "Doping only moves the Fermi level in the static crystal's bands, which is crude at 10²¹ per cm³. Phonon drag and polarons are left out, and whether the crystal can be so doped or so heated isn't calculated.", "The remaining notes are on the crystal's structure and ground state.", "With spin–orbit coupling a gap in r²SCAN is usually too narrow, so it needn't be nearer the real one than the gap without."], "caution": "Some of these results are doubtful; see the notes after them.", "structure": {"cell": {"a": 6.055, "c": 15.025}, "sites": [["Y", "6a", 0, 0, 0], ["Bi", "6a", 0, 0, 0.2119], ["O", "18b", 0.0464, 0.2907, 0.1118]], "relaxed_in": "r²SCAN", "starting_structure": "a calculated one from the Materials Project"}, "values": {"net_doping_per_cm3": [1e+18, 1e+19, 1e+20, 1e+21], "seebeck_coefficient_microvolt_per_K": {"300 K": [719, 520, 324, 148], "600 K": [811, 612, 415, 222], "900 K": [846, 647, 449, 251]}, "seebeck_coefficient_with_scattering_by_density_of_states_microvolt_per_K": {"300 K": [659, 461, 265, 82], "600 K": [748, 549, 352, 161], "900 K": [802, 604, 406, 212]}, "seebeck_coefficient_by_axis_microvolt_per_K": {"a": {"300 K": [728, 530, 334, 160], "600 K": [823, 625, 427, 234], "900 K": [855, 656, 458, 260]}, "c": {"300 K": [705, 507, 310, 129], "600 K": [788, 590, 392, 199], "900 K": [826, 628, 430, 232]}}, "conductivity_over_relaxation_time_1e18_per_ohm_m_s": {"300 K": [0.0076, 0.076, 0.76, 7.0], "600 K": [0.0056, 0.056, 0.55, 5.2], "900 K": [0.0042, 0.042, 0.41, 3.9]}, "conductivity_over_relaxation_time_by_axis_1e18_per_ohm_m_s": {"a": {"300 K": [0.0068, 0.068, 0.68, 6.5], "600 K": [0.0054, 0.054, 0.54, 5.1], "900 K": [0.0043, 0.043, 0.43, 4.1]}, "c": {"300 K": [0.0094, 0.094, 0.93, 8.1], "600 K": [0.0059, 0.058, 0.58, 5.2], "900 K": [0.004, 0.04, 0.39, 3.6]}}, "fermi_level_below_the_valence_band_top_eV": {"300 K": [-0.15, -0.09, -0.03, 0.05], "600 K": [-0.37, -0.25, -0.13, 0.0], "900 K": [-0.61, -0.43, -0.26, -0.07]}, "conductivity_mass_in_electron_masses": {"300 K": [3.7, 3.7, 3.7, 4.0], "600 K": [5.1, 5.1, 5.1, 5.5], "900 K": [6.8, 6.8, 6.8, 7.2]}, "seebeck_mass_in_electron_masses": {"300 K": [5.7, 5.7, 5.7, 6.0], "600 K": [5.8, 5.8, 5.8, 5.8], "900 K": [5.1, 5.1, 5.1, 4.9]}, "highest_power_factor_over_relaxation_time_1e10_W_per_m_K2_s": {"300 K": 15, "600 K": 25, "900 K": 25}, "doping_at_that_power_factor_per_cm3": {"300 K": 1e+21, "600 K": 1e+21, "900 K": 1e+21}, "seebeck_coefficient_at_that_power_factor_microvolt_per_K": {"300 K": 148, "600 K": 222, "900 K": 251}, "gap_of_these_bands_eV": 3.13}, "ground_state": {"method": "r²SCAN", "program": "dft", "energy_above_hull_meV_per_atom": 65, "magnetic_order": "none"}, "notes_on_the_results": {"notes": ["The bands have a gap of 3.13 eV, against a gap of 3.59 eV without spin–orbit coupling.", "Within 0.3 eV of their top, the valence bands have maxima at the zone-boundary point k = (0, 0, 1.5) (one valley, shared by 2 bands). Here k is in the reciprocal axes of the conventional cell. Valleys with a barrier of under 15 meV between them count as one.", "The highest power factor is sought among the dopings of 10¹⁷ to 10²¹ per cm³ that give the coefficient the carriers' own sign, and leave the Fermi level within 0.5 eV of the gap. At 300, 600 and 900 K it is still rising at one of those limits.", "The remaining notes are on the crystal's structure and ground state.", "Another structure of this formula, one built by analogy in space group C2/c, lies 14 meV per atom below the crystal.", "Without spin–orbit coupling, a wide gap in r²SCAN of an oxide of Bi is typically within about 10% of the measured edge of absorption."], "on_the_method": {"known_error": "In our only tests with gaps over 1 eV in r²SCAN, on three oxides and TiCoSb, whose gaps reach 2.2 eV, it fell short of all 14 measured coefficients, typically by a third."}}, "run_times": {"this_property": ["r²SCAN+SOC single point with band energies, 3 runs (10 atoms, 4×4×4 k-mesh): from 15 s (bands at 32 k-points) to 42 s (bands at 156 k-points) on 16 vCPUs (AMD EPYC), summing to 74 s.", "BoltzTraP2, band interpolation and Boltzmann transport (10 atoms, 16 bands, 193 irreducible k-points): 8 s on 4 vCPUs (AMD EPYC).", "BoltzTraP2, band interpolation and search for valleys (10 atoms, 16 bands, 193 irreducible k-points): 3 s on 4 vCPUs (AMD EPYC).", "Together these used 20 vCPU-minutes."]}}